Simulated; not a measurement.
{"formula": "CsInP2Se7", "space_group": "C2", "property": "band gap", "method": {"name": "HSE06, without phonons or spin–orbit coupling, but for the values that name the coupling", "program": "dft", "known_error": "In our tests on 150 semiconductors to which it gave 1 to 4 eV, HSE06 missed the measured gap by 0.3 eV on average, and was up to about 1 eV too narrow in ionic ones."}, "notes": ["HSE06's band edges were sought on its k-mesh, at points where the ground state's bands lie at or near their edges, and where its own levels pointed to a narrower gap. So a place that symmetry doesn't fix is usually taken from those bands, and is only rough.", "Coordinates of k are in the reciprocal axes of the conventional cell."], "structure": {"cell": {"a": 9.321, "b": 10.39, "c": 6.832, "beta": 98.56}, "sites": [["Cs", "2a", 0, 0, 0], ["In", "2b", 0, 0.5994, 0.5], ["P", "4c", 0.196, 0.2531, 0.5887], ["Se", "2b", 0, 0.1186, 0.5], ["Se", "4c", 0.1338, 0.4187, 0.7537], ["Se", "4c", 0.1639, 0.6334, 0.199], ["Se", "4c", 0.1991, 0.7835, 0.6723]], "relaxed_in": "r²SCAN+rVV10", "starting_structure": "a calculated one from the Open Quantum Materials Database"}, "values": {"band_gap_eV": 2.24, "gap_type": "direct", "valence_top_at": "near k = (0.19, 0, −0.23)", "conduction_bottom_at": "near k = (0.19, 0, −0.23)", "least_direct_gap_eV": 2.24, "band_gap_with_spin_orbit_eV": 2.21}, "ground_state": {"method": "r²SCAN+rVV10", "program": "dft", "energy_above_hull_meV_per_atom": 25, "band_gap_eV": 1.67, "magnetic_order": "none"}, "notes_on_the_results": {"notes": ["The gap with spin–orbit coupling is HSE06's, less the 0.03 eV that the coupling takes from the gap in r²SCAN on this structure."]}, "run_times": {"this_property": ["HSE06 single point with band energies (11 atoms, 36 k-points, bands at 6 k-points): 51 s on 16 vCPUs (Intel Xeon).", "r²SCAN single point, 2 runs (11 atoms): 12 s (120 k-points) and 14 s (36 k-points) on 4 vCPUs.", "r²SCAN single point with band energies (11 atoms, 36 k-points, bands at 76 k-points): 8 s on 16 vCPUs (AMD EPYC).", "r²SCAN single point with band energies, 3 runs (11 atoms, 36 k-points): from 9 s (bands at 10 k-points) to 15 s (bands at 35 k-points) on 4 vCPUs (AMD EPYC), summing to 38 s.", "r²SCAN+SOC single point with band energies (11 atoms, 36 k-points, with a search for the band edges over many further k-points): 96 s on 16 vCPUs (Intel Xeon).", "Together these used 46 vCPU-minutes.", "Of these, the runs added for a study of the band edges with spin–orbit coupling (methods run: r²SCAN, r²SCAN+SOC) used 32 vCPU-minutes.", "A calculation may also rest on runs that weren't added for it."]}}